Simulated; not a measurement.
{"formula": "Na3Li(SO4)2·6H2O", "space_group": "R3c", "property": "relaxed structure and ground state", "method": {"name": "optB88-vdW", "program": "VASP 6.6.1", "in_general": "The crystal is relaxed with density functional theory in VASP, a plane-wave PAW code, using optB88-vdW, a nonlocal van der Waals functional, with spin. DFT starts from a learned potential's guess (PET-MAD or PET-OMat) where that lies near the starting structure, and from the starting structure too where the guess goes far. A few collinear magnetic orders are tried wherever a moment survives, and the relaxation keeps the starting symmetry unless such an order lowers it. All this is at 0 K, for perfectly ordered crystals, without zero-point energy, spin–orbit coupling or a Hubbard U. VASP gives the energies, forces and stresses, and our own optimiser moves the atoms and the cell, with the stress corrected for the finite cutoff."}, "structure": {"cell": {"a": 8.395, "c": 30.129}, "sites": [["Na", "18b", 0.0292, 0.2621, 0], ["Li", "6a", 0, 0, 0.2612], ["H", "18b", 0.0019, 0.326, 0.8747], ["H", "18b", 0.0364, 0.4381, 0.4593], ["H", "18b", 0.0998, 0.3401, 0.4248], ["H", "18b", 0.1495, 0.4578, 0.24], ["S", "6a", 0, 0, 0.1493], ["S", "6a", 0, 0, 0.3985], ["O", "6a", 0, 0, 0.198], ["O", "6a", 0, 0, 0.4481], ["O", "18b", 0.0633, 0.191, 0.3814], ["O", "18b", 0.1214, 0.4279, 0.2082], ["O", "18b", 0.1439, 0.4284, 0.4499], ["O", "18b", 0.1831, 0.4854, 0.2983]], "relaxed_in": "optB88-vdW", "starting_structure": "a calculated one from the Open Quantum Materials Database", "before_relaxation": {"space_group": "R3c", "cell": {"a": 8.251, "c": 29.656}, "sites": [["Na", "18b", 0.03, 0.2608, 0], ["Li", "6a", 0, 0, 0.2619], ["H", "18b", 0.0055, 0.3261, 0.8746], ["H", "18b", 0.0327, 0.4371, 0.4593], ["H", "18b", 0.0995, 0.3383, 0.4242], ["H", "18b", 0.1503, 0.4543, 0.2407], ["S", "6a", 0, 0, 0.1489], ["S", "6a", 0, 0, 0.3978], ["O", "6a", 0, 0, 0.198], ["O", "6a", 0, 0, 0.4479], ["O", "18b", 0.0655, 0.1936, 0.3806], ["O", "18b", 0.121, 0.4247, 0.2082], ["O", "18b", 0.1422, 0.4257, 0.4503], ["O", "18b", 0.1828, 0.4827, 0.2978]]}}, "values": {"volume_Å3_per_atom": 9.58, "density_g_per_cm3": 2.04, "formation_energy_eV_per_atom": -1.442, "band_gap_eV": 5.25, "least_direct_gap_eV": 5.25, "magnetic_order": "none"}, "notes_on_the_results": {"notes": ["Relaxed Na₃Li(SO₄)₂·6H₂O: space group R3c, 64 atoms in the primitive cell, 9.58 Å³ per atom, 2.04 g/cm³", "Neighbours: Na has 6 O at 2.34 to 2.61 Å [NaO₆ octahedron, uneven bonds, angles 78 to 104°]. Li has 4 O (1 at 1.91 and 3 at 1.95 Å) [LiO₄ tetrahedron]. H1, H2 and H4 have 1 O at 0.98 to 0.99 Å, and face 1 O at 1.78 to 1.91 Å (O–H···O 162 to 174°). H3 has 1 O at 0.99 Å, and faces 1 O at 1.73 Å (O–H···O 169°). S1 and S2 have 4 O at 1.47 to 1.51 Å. O1 has 1 S at 1.47 Å and 1 Li at 1.91 Å. O2 has 1 S at 1.49 Å and 3 Na at 2.61 Å. O3 and O6 have 1 S at 1.51 Å and 1 Na at 2.34 to 2.49 Å. O4 has 2 H at 0.98 and 0.99 Å (104° apart) and 2 Na at 2.36 Å (Na–O–Na 100°). O5 has 2 H at 0.99 Å (105° apart), 1 Li at 1.95 Å and 1 Na at 2.41 Å. The shortest Na–Na distance is 3.62 Å and Na–Li 3.76 Å.", "Formation energy: −1.442 eV per atom, from bcc Na (space group Im-3m), bcc Li (space group Im-3m), H₂ molecules, orthorhombic S₈ (space group Fddd) and O₂ molecules.", "Magnetism: no moments survive from a start with parallel spins.", "Band gap (optB88-vdW): 5.25 eV, direct, at Γ."]}, "run_times": {"this_calculation": ["The learned potential PET-MAD, first guess at the structure, which DFT may not use (64 atoms): 16 s on 4 vCPUs (Intel Xeon).", "VASP, optB88-vdW single point, 2 runs (64 atoms): 2.2 min (16 k-points, spin-polarised, light settings) and 3.3 min (36 k-points) on 32 vCPUs.", "The learned potential PET-OMat, finite-difference Hessian to precondition DFT's relaxation (64 atoms): 20 s on 4 vCPUs (Intel Xeon).", "VASP, optB88-vdW relaxation (64 atoms, 16 k-points, 3 steps): 4.4 min on 32 vCPUs (Intel Xeon).", "VASP, optB88-vdW single point with band energies (64 atoms, 25 k-points, bands at 30 k-points): 4.9 min on 32 vCPUs (AMD EPYC).", "Together these used 8.0 vCPU-hours."]}}